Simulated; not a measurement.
{"formula": "FePO4", "space_group": "P2_1/c", "property": "magnetocrystalline anisotropy and orbital moments", "method": {"name": "r²SCAN with spin–orbit coupling, in the projected form, by second variation, without the spins' canting", "program": "dft", "known_error": "On insulators with first-row d³ or high-spin d⁵ ions in our tests, it missed the measured anisotropy by up to 0.35 meV per magnetic atom. On eight of those in the DFT code, second variation missed by up to 0.13 meV, which was half of that crystal's measured value, and gave the wrong sign for one with a tiny anisotropy. r²SCAN has no unique form for spins that can tilt. On 60 random magnets with small cells, in the DFT code but with older PAW data and coarser k-meshes, the spin–orbit part in its multicollinear form, which we trust less, differed from the projected form's by a median of 21%, and had the other sign for 6."}, "notes": ["These values belong to the calculated collinear order, which may well not be the real one, and another order would have others.", "In the calculated order, spins are opposed in all of the Fe–Fe pairs at 3.31 Å and in none at 4.72 Å. The real crystal's pattern can be another.", "The anisotropy is for 0 K, and includes the dipolar energy. We haven't tested the orbital moments against measurements.", "An element's sites are numbered as they come in the structure.", "The remaining notes are on the crystal's structure and ground state.", "A real form can lie above another if it is made at high pressure or temperature. DFT can also misrank two forms, as r²SCAN puts rutile above anatase, and hcp Co above bcc.", "In our tests on oxides, the gap in r²SCAN with a U missed measured ones by 0.5 eV on average, and was about as often too wide as too narrow.", "r²SCAN+U can choose the wrong magnetic order, or give one to a crystal that really has none."], "caution": "Some of these results are doubtful; see the notes after them.", "structure": {"cell": {"a": 5.546, "b": 7.476, "c": 9.274, "beta": 120.07}, "sites": [["Fe", "4e", 0.1715, 0.1919, 0.0603], ["P", "4e", 0.1852, 0.5435, 0.2715], ["O", "4e", 0.0138, 0.1395, 0.3891], ["O", "4e", 0.0462, 0.5253, 0.3829], ["O", "4e", 0.2455, 0.145, 0.737], ["O", "4e", 0.4527, 0.6505, 0.3716]], "relaxed_in": "r²SCAN+U (U = 2.5 eV on Fe)", "starting_structure": "a measured one from the Crystallography Open Database"}, "values": {"anisotropy_constant_MJ_per_m3": 0.094, "anisotropy_energy_meV_per_magnetic_atom": 0.049, "easy_axis": "[0.15 0 1]", "hard_axis": "[1 0 0.26]", "direction_is_clear_of_the_known_error": false, "orbital_moments_μB": {"spins along [0.15 0 1]": {"Fe": 0.014}, "spins along b": {"Fe": 0.014}}}, "ground_state": {"method": "r²SCAN+U", "program": "dft", "energy_above_hull_meV_per_atom": 11, "magnetic_order": "antiferromagnetic"}, "notes_on_the_results": {"notes": ["Spin–orbit coupling is added to the collinear state by second variation. In r²SCAN the spin moments within atomic spheres are Fe ±3.81, O1 ±0.11, O2 ±0.03, O3 ±0.10, O4 ±0.12 μB. This calculation leaves out the U, so its moments and gap differ from the ground state's. Without spin–orbit coupling, and on a rough k-mesh, the gap is about 2.4 eV.", "The easiest direction comes out as [0.15 0 1]. Spins along b cost 0.049 meV per magnetic atom more, and along [1 0 0.26], the hardest, 0.149. The barrier between the first two is K = 0.094 MJ/m³. K is less than semilocal functionals usually miss by in an insulator, so which direction is easier isn't settled.", "In meV per magnetic atom, the energy along b less that along [0.15 0 1] is made of +0.002 from spin–orbit coupling in second variation and +0.047 from the dipolar fields between the atoms (without a sample's shape). Half the change in each element's spin–orbit energy is Fe +0.002, P −0.001, O +0.001. That splits what two elements cause together equally between them, and would add up to the first part if second order were exact.", "Orbital moments are means over a site's atoms, projected on orthogonalised (Löwdin) atomic orbitals, in second variation, and positive where parallel to the atom's spin.", "The dipolar part is summed over the spin density of the run without spin–orbit coupling. It leaves out each atom's field on itself, taking an atom to be all the points that lie nearest to it.", "In its projected form, r²SCAN sees the spin density only along the direction that is being tested, so a tilt of the spins away from that direction has no exchange field. Symmetry lets the spins cant when they lie along some of these directions. The projected form leaves out the energy of that canting, which can exceed the whole anisotropy, and reverse its sign. Second variation in the multicollinear form, which includes canting but can also give an ion a false anisotropy, above all one of spin ½, would make the whole energy along b less that along [0.15 0 1] +0.042 meV per magnetic atom, in place of +0.049.", "The finest k-mesh has 144 points, with a smearing of 0.05 eV. The directions are compared by their free energies at that smearing. The PAW data and the cutoff, of 594 eV, are the defaults of the DFT code.", "The remaining notes are on the crystal's structure and ground state.", "The crystal lies 11 meV per atom above another structure of this formula, one from the Materials Project in space group P-1."]}, "run_times": {"this_property": ["r²SCAN single point (48 atoms, 18 k-points, spin-polarised): 22 s on 8 vCPUs (Intel Xeon).", "NumPy and SciPy, dipolar sum over the spin density: 26 s on 8 vCPUs (Intel Xeon).", "r²SCAN single point with force-theorem magnetic anisotropy, continued from the converged state, 3 runs (48 atoms, 18 k-points, spin-polarised): from 98 s to 7.4 min (144-point k-mesh for the non-self-consistent bands) on 8 vCPUs (Intel Xeon), summing to 14 min.", "Together these used 2.0 vCPU-hours."]}}